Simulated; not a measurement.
{"title": "H₂O forming from OH and a neighbouring OH, on bare bixbyite In₂O₃(111) (after 2 HBr)", "sort": "an anion's removal by a neighbour's proton", "process": "chemical etching, by neutral molecules or atoms in a vacuum, with no ions, light or solvent", "equation": "*OH + *OH → *O + H₂O(g)", "notation": "A star marks an atom that is bound to the rest of the solid, a dot a dangling bond, and (g) one molecule or atom in the gas.", "surface": "bare bixbyite In₂O₃(111). The surface had already been through *In + *O + HBr(g) → *In–Br + *O–H. Then came *In + *O + HBr(g) → *In–Br + *O–H. Each earlier step gave the lowest such product that a search found, whatever its barrier. Their halogens were then tried in other places nearby, which gave no form over 0.1 eV lower.", "series": [{"series": "An anion takes a neighbour's proton and leaves (the earlier steps: 2 × HBr)", "what_changes": "the surface and its site", "here": "bare bixbyite In₂O₃(111); OH"}], "method": {"slab": "The slab was cut from the bulk crystal, with 3 trilayers, of which the lowest is held. Its back is bare and relaxed. For this record DFT relaxed all but the 40 held atoms of the slab's 124 (In₄₈H₂O₇₂Br₂), in a periodic cell of 14.32 by 14.32 Å at 120° (1.78 nm²) that is 22.5 Å high. The cell's sides and the held atoms' places were set beforehand, with our DFT code, another plane-wave PAW code.", "dft": "Plane-wave PAW DFT in VASP 6.6.1, with a cutoff of 500 eV, the Γ point alone, Gaussian smearing of 0.01 eV and a dipole correction. Each gas is one molecule in a box, at the same cutoff. The PAW datasets are VASP's Br_GW, H_GW, In_d and O_GW_new, whose projectors are applied in real space on slabs. Structures were converged on r²SCAN+rVV10's own forces, to 0.03 eV/Å unless a doubt says otherwise, by our optimiser, in which a learned potential only chooses the next point. Each energy is then a single point from a fresh start, with its total moment held at a whole number. Where a closed shell on a slab had orbitals that polarise easily, or a narrow gap, a start with opposed moments was tried too, and a triplet if that won, if the gap was narrow or, in r²SCAN+rVV10, if one atom had filled and empty levels close together. A molecule with a small gap was tried at other total moments. Other methods began from r²SCAN+rVV10's moments, and on a slab kept an open shell's total. The lowest state is given, and that search can miss a lower one. The values in HSE06-D3(BJ), rev-vdW-DF2 and RPBE are such single points on r²SCAN+rVV10's structures, and not those methods' own minima or saddles. RPBE has no dispersion term, so can put a state that dispersion binds, as it does a large adsorbed molecule, far too high. Short launches in RPBE start each run, seed its spins, and print the charges of r²SCAN+rVV10's orbitals, which they then hold still. Their energies and forces, of which VASP can warn, aren't used. HSE06's exact exchange is on VASP's coarser grid (PRECFOCK = Fast), which by an estimate puts about 1% of such cases off by 0.02 to 0.05 eV, or over 10% of a small value.", "search": "Paths were searched with the potential PET-MAD (PET-MAD-S 1.6, learned from r²SCAN without spin), with D3(BJ) added. From 2 choices of reacting atoms it relaxed 97 poses with the bonds half made, tried to climb from 3 of them to saddles, and drove the bonds from 10 other starts, and found 12 paths, repeats included. 5 of the lowest paths were then tried in DFT. The record gives the lowest, preferring those without side reactions. Each saddle has a negative curvature in DFT, and was followed down on both sides. A lower path, or another reaction altogether, may exist. Beside those counts, a second search from 23 new starts, with another learned potential, offered DFT two further paths. The path that is given came from it. The lowest product was also sought by a second search, from new starts.", "zero_point_terms": "They are harmonic, from the vibrations of 20 atoms at and around the reacting bonds, with all the others held. DFT's are from central differences of 0.03 Å, which soften the turning of an X–H, so that a free H₂'s or HF's reads up to about 200i cm⁻¹. "}, "known_errors": ["This sort of step hasn't been checked against measurements. Where 17 saddles from the same search were set against experiments, mostly for small molecules on silicon and metals, r²SCAN+rVV10's energy from the gas was off by 0.38 eV on average (70% of their mean size), and too low in 16. These checks, and any counts of repeated searches, are from calculations in our DFT code, another code. The quickest 26 of 28 steps that were searched afresh in both codes had the same sort of outcome, though in one a search found only a part of the path. Their r²SCAN+rVV10 barriers and other energies differed by a mean 0.018 eV (under 2%), and by at most 0.05 eV but for two reaction energies (0.13 and 0.28 eV), whose searches probably found different products. The other 2 weren't compared.", "In a random 44 steps with a whole barrier, a harder search from another seed moved that by a mean 0.04 eV (3%), and lowered no highest saddle by over 0.05 eV, but in two it found only a barrier 0.3 or 0.5 eV (5 or 48%) higher. Of eight with a partial or stray path, it lowered one by 1.05 eV (75% of those barriers' mean). Of 11 with no barrier, it gave a saddle in one. ", "Energies are electronic ones, extrapolated to no smearing, with no zero-point, thermal or entropy terms and no spin–orbit coupling. They hold for this slab and coverage, and the slab's size wasn't varied for this case.", "A surface that earlier steps prepared may not be in its lowest form. "], "reacting_bonds": {"mechanism_searched": "A proton moves from OH to OH, which leaves as H₂O.", "site_and_mechanism": "directly", "bonds_to_form": ["O118–H124"], "bonds_to_break": ["O119–H124"], "bonds_free_to_break_or_stay": ["O118–In95", "O118–In100", "O118–In103"]}, "outcome": "One saddle was found on the path. The step's largest rise is from the surface before the step to the products apart. The path's end is barely a minimum, and would hardly last.", "values": [{"quantity": "barrier", "definition": "The energy of the saddle less that of the surface before the step.", "eV": {"r²SCAN+rVV10": 1.51, "HSE06-D3(BJ)": 1.5, "rev-vdW-DF2": 1.36, "RPBE": 1.35}, "agreement": "The slab's 3 methods with dispersion span 0.15 eV, or 10% of r²SCAN+rVV10's value.", "zero_point_term_to_add_eV": {"r²SCAN+rVV10": -0.07}}, {"quantity": "reverse barrier", "definition": "The energy of the saddle less that of the path's end.", "eV": {"r²SCAN+rVV10": 0.0, "HSE06-D3(BJ)": 0.01, "rev-vdW-DF2": 0.01, "RPBE": 0.04}, "agreement": "The slab's 3 methods with dispersion span 0.01 eV.", "zero_point_term_to_add_eV": {"r²SCAN+rVV10": -0.05}}, {"quantity": "largest rise", "definition": "Each method's own largest rise from one state to a later one, between the reactants and the products, among the states that it calculated. In r²SCAN+rVV10 it's from the surface before the step to the products apart. In r²SCAN+rVV10 its surface after the step lies 0.52 eV above the lowest product found, so a better way to the gas may need up to that much less.", "eV": {"r²SCAN+rVV10": 2.84, "HSE06-D3(BJ)": 2.65, "rev-vdW-DF2": 2.46, "RPBE": 1.89}, "agreement": "The slab's 3 methods with dispersion span 0.38 eV, or 13% of r²SCAN+rVV10's value.", "zero_point_term_to_add_eV": {"r²SCAN+rVV10": -0.09}}, {"quantity": "reaction energy", "definition": "The energy of the products apart less that of the surface before the step. It's negative where the step releases energy. The surface after was relaxed from this path's end, and may not be in its lowest form.", "eV": {"r²SCAN+rVV10": 2.84, "HSE06-D3(BJ)": 2.65, "rev-vdW-DF2": 2.46, "RPBE": 1.89}, "agreement": "The slab's 3 methods with dispersion agree on the sign, and span 0.38 eV, or 13% of r²SCAN+rVV10's value. RPBE, without dispersion, has the same sign as r²SCAN+rVV10.", "zero_point_term_to_add_eV": {"r²SCAN+rVV10": -0.09}}, {"quantity": "reaction energy to the lowest product found", "definition": "The same equation's energy, to the lowest product of a separate search over sites and conformers, which a learned potential proposed and DFT relaxed. No path to that product was calculated. This case's series take this value. Its route or site: directly. In it In95 is bonded to O114, O117, O82, O72, O85 and Br121; In100 is bonded to O119, O120, O81, O83, O82 and Br121; In103 is bonded to O88, O83, O115, O85 and Br121; O119 is bonded to In100, In105 and In98. The lowest product also has In95–Br121 and In100–Br121 formed, and In99–Br121 parted, which its energy includes.", "eV": {"r²SCAN+rVV10": 2.32, "HSE06-D3(BJ)": 2.14, "rev-vdW-DF2": 2.0, "RPBE": 1.5}, "agreement": "The slab's 3 methods with dispersion agree on the sign, and span 0.32 eV, or 14% of r²SCAN+rVV10's value. RPBE, without dispersion, has the same sign as r²SCAN+rVV10."}, {"quantity": "reaction energy before anything leaves", "definition": "The energy of the path's end less that of the surface before the step.", "eV": {"r²SCAN+rVV10": 1.51, "HSE06-D3(BJ)": 1.49, "rev-vdW-DF2": 1.34, "RPBE": 1.31}, "agreement": "The slab's 3 methods with dispersion agree on the sign, and span 0.17 eV, or 11% of r²SCAN+rVV10's value. RPBE, without dispersion, has the same sign as r²SCAN+rVV10.", "zero_point_term_to_add_eV": {"r²SCAN+rVV10": -0.02}}, {"quantity": "desorption energy of what leaves", "definition": "The energy of the products apart less that of the path's end. It includes the surface's relaxation afterwards, and no barrier to it was searched for. In r²SCAN+rVV10 its surface after the step lies 0.52 eV above the lowest product found, so a better way to the gas may need up to that much less.", "eV": {"r²SCAN+rVV10": 1.33, "HSE06-D3(BJ)": 1.16, "rev-vdW-DF2": 1.12, "RPBE": 0.57}, "agreement": "The slab's 3 methods with dispersion agree on the sign, and span 0.21 eV, or 16% of r²SCAN+rVV10's value. RPBE, without dispersion, has the same sign as r²SCAN+rVV10.", "zero_point_term_to_add_eV": {"r²SCAN+rVV10": -0.07}}], "rate_constants": {"about": "log₁₀ of rates in s⁻¹ over one saddle at one site, by harmonic transition-state theory. Each takes its method's energies, and r²SCAN+rVV10's quantum vibrations of the atoms that the zero-point terms cover, with those under 50 cm⁻¹ raised to that. The spread is that of the methods with dispersion. It isn't the whole error, since tunnelling, other paths, anharmonic motion and the other atoms' entropy are left out. None is given where a barrier is too low for the theory, or from a molecule that the method binds by under 3kT. They haven't been checked against measurements, and aren't rates of growth or etching.", "tables": [{"of": "From the surface before the step over the saddle. The products lie above this saddle, so the whole step can be far slower.", "rates": [{"celsius": 25, "log10_per_second": {"r²SCAN+rVV10": -11.7, "HSE06-D3(BJ)": -11.5, "rev-vdW-DF2": -9.0, "RPBE": -8.9}, "spread_in_decades": 2.7}, {"celsius": 250, "log10_per_second": {"r²SCAN+rVV10": -1.1, "HSE06-D3(BJ)": -1.0, "rev-vdW-DF2": 0.4, "RPBE": 0.5}, "spread_in_decades": 1.5}, {"celsius": 600, "log10_per_second": {"r²SCAN+rVV10": 4.5, "HSE06-D3(BJ)": 4.5, "rev-vdW-DF2": 5.4, "RPBE": 5.4}, "spread_in_decades": 0.9}]}]}, "states": {"about": "All of these are r²SCAN+rVV10's, unless a key names another method. An atom's number is its place in the cell, and a bonded neighbour is any atom within about 1.3 times the sum of the covalent radii, which at a saddle can be a mere contact. Energies count from the surface before the step, with any arriving gas far away. An imaginary wavenumber is from DFT's curvature along a direction that the optimiser's model gave, so its size is roughly a lower limit. Stiff vibrations are the harmonic ones above 1300 cm⁻¹, of the atoms around the reacting bonds alone. A slab's gap and edges are those of the whole thin slab at its k-points, surface states and underside included, so they aren't the material's own. Where a molecule has no bound empty level, its LUMO is a state of its box. The dipole is the whole cell's, and is positive where its positive end is on top. Bader's charges are from VASP's smooth valence density, in basins that critic2 found, and in tests lay up to 0.23 e from those of our DFT code (about 6% of Si's, and 10% of H's). ", "in_order": [{"state": "the surface before the step", "is": "a minimum", "energy_eV": 0.0, "lengths_Å": {"O118–H124": 3.54, "O119–H124": 0.97, "O118–In95": 2.38, "O118–In100": 2.26, "O118–In103": 2.29}, "stiff_vibrations_per_cm": [3778, 3780], "bonded_neighbours_Å": {"In95": "O114 2.11, O117 2.13, O82 2.21, O85 2.21, O72 2.24, O118 2.38", "In100": "O120 2.13, O81 2.15, O83 2.17, O82 2.17, O118 2.26, O119 2.26", "In103": "O88 2.13, O85 2.14, O115 2.15, O83 2.24, O118 2.29, Br121 2.77", "O118": "H122 0.97, In100 2.26, In103 2.29, In95 2.38", "O119": "H124 0.97, In100 2.26, In105 2.31, In98 2.35", "H124": "O119 0.97"}, "bader_charges_e": {"In95": 1.93, "In100": 1.94, "In103": 1.89, "O118": -1.33, "O119": -1.32, "H124": 0.66}, "gap_eV": {"r²SCAN+rVV10": 1.42, "HSE06-D3(BJ)": 2.4}, "band_edges_from_the_vacuum_eV": {"r²SCAN+rVV10": {"highest_filled": -6.45, "lowest_empty": -5.03}, "HSE06-D3(BJ)": {"highest_filled": -7.18, "lowest_empty": -4.78}}, "dipole_e_Å": 0.02}, {"state": "the path's start", "is": "a minimum", "energy_eV": 0.0, "lengths_Å": {"O118–H124": 3.55, "O119–H124": 0.97, "O118–In95": 2.38, "O118–In100": 2.26, "O118–In103": 2.3}}, {"state": "the saddle", "is": "a saddle", "energy_eV": 1.51, "lengths_Å": {"O118–H124": 1.09, "O119–H124": 1.45, "O118–In95": 3.8, "O118–In100": 2.48, "O118–In103": 2.38}, "angles_deg": {"O119–H124–O118": 151, "In95–O118–H124": 138, "In100–O118–H124": 68, "In103–O118–H124": 113}, "imaginary_wavenumber_per_cm": 227, "stiff_vibrations_per_cm": [1423, 1868, 3780], "bonded_neighbours_Å": {"In95": "O114 2.08, O117 2.10, O72 2.16, O85 2.18, O82 2.20", "In100": "O81 2.11, O120 2.13, O83 2.16, O82 2.17, O119 2.19, O118 2.48", "In103": "O88 2.12, O115 2.13, O85 2.15, O83 2.19, O118 2.38, Br121 2.75", "O118": "H122 0.96, H124 1.09, In103 2.38, In100 2.48", "O119": "In100 2.19, In98 2.19, In105 2.24", "H124": "O118 1.09"}, "bader_charges_e": {"In95": 1.87, "In100": 1.9, "In103": 1.89, "O118": -1.35, "O119": -1.26, "H124": 0.66}, "gap_eV": {"r²SCAN+rVV10": 1.42, "HSE06-D3(BJ)": 2.38}, "dipole_e_Å": -0.12}, {"state": "the path's end", "is": "a minimum", "energy_eV": 1.51, "lengths_Å": {"O118–H124": 1.04, "O119–H124": 1.61, "O118–In95": 3.79, "O118–In100": 2.54, "O118–In103": 2.4}, "stiff_vibrations_per_cm": [1565, 2521, 3775], "bonded_neighbours_Å": {"In95": "O114 2.08, O117 2.10, O72 2.16, O85 2.18, O82 2.20", "In100": "O81 2.11, O120 2.13, O83 2.17, O119 2.17, O82 2.18, O118 2.54", "In103": "O88 2.11, O115 2.13, O85 2.15, O83 2.19, O118 2.40, Br121 2.75", "O118": "H122 0.97, H124 1.04, In103 2.40, In100 2.54", "O119": "In100 2.17, In98 2.18, In105 2.22", "H124": "O118 1.04"}, "bader_charges_e": {"In95": 1.87, "In100": 1.89, "In103": 1.88, "O118": -1.34, "O119": -1.26, "H124": 0.68}, "gap_eV": {"r²SCAN+rVV10": 1.41, "HSE06-D3(BJ)": 2.38}, "dipole_e_Å": -0.08}, {"state": "the surface after the step", "is": "a minimum", "bonded_neighbours_Å": {"In95": "O114 2.08, O117 2.10, O72 2.16, O85 2.19, O82 2.19", "In100": "O119 2.11, O81 2.11, O120 2.12, O83 2.17, O82 2.21", "In103": "O88 2.08, O115 2.13, O85 2.15, O83 2.15, Br121 2.63", "O119": "In100 2.11, In98 2.15, In105 2.16"}, "bader_charges_e": {"In95": 1.87, "In100": 1.85, "In103": 1.8, "O119": -1.21}, "gap_eV": {"r²SCAN+rVV10": 1.39, "HSE06-D3(BJ)": 2.36}, "band_edges_from_the_vacuum_eV": {"r²SCAN+rVV10": {"highest_filled": -6.87, "lowest_empty": -5.48}, "HSE06-D3(BJ)": {"highest_filled": -7.59, "lowest_empty": -5.23}}, "dipole_e_Å": -0.4, "other_bonds_since_the_reactants": "In99–Br121 parted"}, {"state": "the leaving gas", "is": "a molecule of H₂O", "lengths_Å": {"O118–H124": 0.96}, "stiff_vibrations_per_cm": [1636, 3782, 3884], "bonded_neighbours_Å": {"O118": "H122 0.96, H124 0.96", "H124": "O118 0.96"}, "bader_charges_e": {"O118": -1.23, "H124": 0.61}, "homo_lumo_gap_eV": {"r²SCAN+rVV10": 7.2, "HSE06-D3(BJ)": 7.96}}]}, "structures": {"about": "Positions in Å of the reacting groups and the atoms that hold them, with the vacuum along +z. The minima and saddles are r²SCAN+rVV10's. The slab is periodic in its plane, so two bonded atoms may be printed a cell apart.", "the path's start": "O72 5.19 9.02 10.55; O81 8.78 13.44 11.96; O82 7.09 10.52 11.89; O83 5.54 13.32 12.00; O85 3.63 10.70 12.12; O88 1.90 13.17 12.22; In95 5.35 9.45 12.75; In98 5.52 15.40 12.80; In100 7.22 12.38 13.00; In103 3.74 12.58 13.12; In105 9.04 15.28 13.12; O114 3.80 8.21 13.46; O115 3.72 14.67 13.65; O117 6.92 8.32 13.62; O118 5.48 11.42 14.07; O119 7.17 14.36 14.10; O120 8.84 11.38 13.95; Br121 1.98 11.57 14.99; H122 5.49 11.29 15.03; H124 7.11 14.41 15.06", "the saddle": "O72 5.17 9.00 10.50; O81 8.86 13.46 11.90; O82 7.01 10.51 11.92; O83 5.48 13.25 11.96; O85 3.75 10.69 12.22; O88 1.88 13.14 12.22; In95 5.34 9.26 12.63; In98 5.58 15.39 12.84; In100 7.28 12.45 12.86; In103 3.73 12.64 13.13; In105 8.96 15.24 13.22; O114 3.79 8.16 13.47; O115 3.69 14.72 13.60; O117 6.92 8.29 13.61; O118 5.56 12.48 14.64; O119 7.08 14.30 14.01; O120 8.81 11.38 13.89; Br121 2.08 11.46 14.98; H122 5.49 12.11 15.53; H124 6.17 13.39 14.65", "the path's end": "O72 5.17 9.00 10.50; O81 8.87 13.46 11.89; O82 7.00 10.52 11.93; O83 5.48 13.24 11.97; O85 3.74 10.69 12.22; O88 1.88 13.15 12.21; In95 5.34 9.26 12.63; In98 5.59 15.38 12.85; In100 7.29 12.46 12.87; In103 3.72 12.64 13.11; In105 8.96 15.24 13.22; O114 3.79 8.16 13.47; O115 3.70 14.71 13.60; O117 6.92 8.29 13.61; O118 5.51 12.44 14.69; O119 7.10 14.30 14.00; O120 8.81 11.38 13.89; Br121 2.07 11.48 14.99; H122 5.39 12.09 15.58; H124 6.08 13.31 14.74"}, "run_times": ["search for the lowest product with the learned potential PET-MAD and D3(BJ), 3 runs (122 to 124 atoms): 180 to 496 s each on 16 vCPUs (AMD EPYC).", "r²SCAN+rVV10 relaxation in VASP, with the learned potential PET-MAD choosing the steps (120 atoms): 1,173 s on 16 vCPUs (AMD EPYC).", "r²SCAN+rVV10 single point in VASP, after a rough start in RPBE, 16 runs (120 to 124 atoms): 442 to 5,411 s each on 32 vCPUs (AMD EPYC, Intel Xeon).", "r²SCAN+rVV10 relaxation of a molecule in VASP, with the learned potential PET-MAD choosing the steps, 2 runs (2 to 3 atoms): 61 to 73 s each on 8 vCPUs (AMD EPYC, Intel Xeon).", "r²SCAN+rVV10 single point of a molecule in VASP, after a rough start in RPBE, 2 runs (2 to 3 atoms): 71 to 95 s each on 8 vCPUs (AMD EPYC, Intel Xeon).", "r²SCAN+rVV10 relaxation in VASP, with the learned potential PET-MAD choosing the steps, 11 runs (121 to 124 atoms): 711 to 1,459 s each on 32 vCPUs (AMD EPYC, Intel Xeon).", "relaxations with the learned potential PET-MAD and D3(BJ), 3 runs (121 to 124 atoms): 101 to 504 s each on 8 vCPUs (AMD EPYC, Intel Xeon).", "search for the step's paths with the learned potential PET-MAD and D3(BJ) (124 atoms): 1,702 s on 16 vCPUs (AMD EPYC).", "starts for a second search with the learned potential PET-MAD and D3(BJ) (124 atoms): 233 s on 8 vCPUs (Intel Xeon).", "searches for saddles and their ends with a learned potential, and not DFT (124 atoms): 30 s on one shared H100.", "single points on a second search's paths with the learned potential PET-MAD and D3(BJ) (124 atoms): 63 s on 4 vCPUs (AMD EPYC).", "r²SCAN+rVV10 search for saddles and their ends in VASP, with the learned potential PET-MAD choosing the steps (124 atoms): 11,479 s on 32 vCPUs (AMD EPYC).", "first guesses at the step's saddles with the learned potential PET-MAD and D3(BJ) (124 atoms): 666 s on 16 vCPUs (AMD EPYC).", "relaxations with a learned potential, and not DFT (121 atoms): 13 s on one shared H100.", "checks of the proposed structures with the learned potential PET-MAD and D3(BJ) (124 atoms): 41 s on 8 vCPUs (AMD EPYC).", "rev-vdW-DF2 single point in VASP, after a rough start in RPBE, 5 runs (121 to 124 atoms): 431 to 831 s each on 16 vCPUs (AMD EPYC, Intel Xeon).", "RPBE single point in VASP, after a rough start in RPBE, 5 runs (121 to 124 atoms): 366 to 437 s each on 16 vCPUs (AMD EPYC, Intel Xeon).", "HSE06-D3(BJ) single point in VASP, after a rough start in RPBE, 5 runs (121 to 124 atoms): 979 to 1,844 s each on 32 vCPUs (AMD EPYC, Intel Xeon).", "rev-vdW-DF2 single point of a molecule in VASP, after a rough start in RPBE (3 atoms): 38 s on 8 vCPUs (AMD EPYC).", "RPBE single point of a molecule in VASP, after a rough start in RPBE (3 atoms): 19 s on 8 vCPUs (AMD EPYC).", "HSE06-D3(BJ) single point of a molecule in VASP, after a rough start in RPBE (3 atoms): 29 s on 8 vCPUs (AMD EPYC).", "r²SCAN+rVV10 force constants by finite differences in VASP, 4 runs (121 to 124 atoms): 17,696 to 26,958 s each on 32 vCPUs (AMD EPYC).", "r²SCAN+rVV10 force constants by finite differences in VASP (3 atoms): 430 s on 8 vCPUs (AMD EPYC)."]}